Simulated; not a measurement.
{"fragment": "CH2C(NH)NH2", "formula": "C2H5N2", "face": "NiSi(111)", "about": "Part of a network of reactions for the thermal atomic layer deposition of NiSi on itself. The slab was cut from the crystal at rev-vdW-DF2's lattice (a = 5.156, b = 3.364, c = 5.600 Å), and is 8.2 Å thick, with its lowest 57% of atoms held and Ni and Si outermost. In rev-vdW-DF2 it had the lowest surface energy, by only 1 to 3%, of 39 endings of 9 low-index faces that aren't polar, each in its smallest cell, at chemical potentials midway between those of the film's equilibria with its two neighbouring solids. In rev-vdW-DF2's tests of this slab with Cl, CO and an adatom, a finer k-mesh than the energies' moved an energy of adsorption by up to 0.01 eV (0.8%), a wider cell (where the site was the same) by 0.009 eV (0.7%), and more held layers by 0.03 eV (2.3%), where the percentages are of those energies' mean size.", "method": "Plane-wave PAW DFT. rev-vdW-DF2 made the structures and vibrations, from starts that learned potentials proposed, and r²SCAN+rVV10, optB88-vdW and RPBE are single points on those structures. optB88-vdW is close kin to rev-vdW-DF2, so their agreement shows little, and RPBE has no dispersion, so it binds large fragments too weakly. A star marks what is adsorbed. Each fragment is alone in its cell on a clean face, where a film that grows is crowded and rough. Energies are electronic, with no zero-point energy unless they say so. The slab is Ni42Si48, with its lowest 51 atoms held, in a cell of 1.16 nm² by 25 Å, with a dipole correction. Its k-mesh is 2×2 shifted for structures and 3×3 shifted for energies, which are extrapolated from a Gaussian smearing of 0.2 eV. Each energy had a search for lower electronic states. rev-vdW-DF2's also tested for a magnet, and the other methods have spin only where it found one. Free molecules and solids were relaxed in rev-vdW-DF2 too, in cells and meshes of their own, and each method has one cutoff for them and the slab. Atoms count as bonded within 1.22 times the sum of their covalent radii plus 0.1 Å, and hollows of different stacking aren't told apart. Wavenumbers are with the slab held still, so by the reduced mass the stretch of a bond to one of its atoms is too low, by up to about half where that atom is much the lighter.", "search": "The learned potential PET-MAD relaxed 112 starts, which were made by docking it at random sites. It then tried 64 changes to the lowest. Another learned potential relaxed 144 more starts. DFT relaxed 5 of the proposed structures.", "known_errors": ["Against 9 binding energies of H, O and small molecules on Ru, Rh and Ir, derived from measurements, the mean absolute error was 0.33 eV (29% of the mean size) in rev-vdW-DF2, 0.49 (43%) in r²SCAN+rVV10, 0.33 (29%) in optB88-vdW and 0.29 (25%) in RPBE. In rev-vdW-DF2, all of them were too strong. RPBE's error is mostly that of NH₃ and two alkanes, which it binds too weakly or not at all. In rev-vdW-DF2, 7 differences between them of over 0.2 eV (0.61 on average) were 25% off, and 100% had the right sign. So rev-vdW-DF2 missed our pass mark (0.2 eV and 25%, with differences under 50% off and 85% right in sign). Trends between faces are barely tested. No measured case had a halogen, a precursor or a large ligand, or was on Mo or a compound.", "A random 75 early fragments were searched again, about three times as hard and from another seed. In rev-vdW-DF2 that found a state over 0.1 eV lower (3% of a mean formation energy) in 6 of them, by at most 0.8 eV. The larger ones among them had had about 50 to 65 starts on PET-MAD, where later ones have 112."], "formation_energy_eV": {"reaction": "2 CH4(g) + 2 NH3(g) → CH2C(NH)NH2* + 4.5 H2(g)", "rev-vdW-DF2": 1.09, "r²SCAN+rVV10": 1.2, "optB88-vdW": 1.04, "RPBE": 2.47, "range": "1.43 eV, 99% of their mean size (0.16 eV without RPBE)", "signs": "agree"}, "in_rev-vdW-DF2": {"bonded": "C to 1 Si; N to 1 Si", "bonds_to_the_slab_Å": {"C1–Si(s)": [2.0], "N5–Si(s)": [1.85]}, "own_bonds_Å": {"C1–H2": 1.1, "C1–H3": 1.1, "C1–C4": 1.47, "C4–N5": 1.34, "N5–H6": 1.03, "C4–N7": 1.34, "N7–H8": 1.02, "N7–H9": 1.02}, "bader_charge_e": -0.71, "bader_charges_e": {"C1": -0.51, "H2": 0.03, "H3": 0.06, "C4": 1.02, "N5": -1.38, "H6": 0.37, "N7": -1.13, "H8": 0.41, "H9": 0.42}, "work_function_eV": {"clean": 4.92, "with_it": 3.94}, "largest_move_of_a_slab_atom_Å": 0.28, "poses_and_their_eV_above_it_on_the_structures_mesh": [["C to 1 Si; N to 1 Si", 0.0], ["C to 1 Si; N to 1 Si", 0.05], ["C to 1 Si; N to 1 Si", 0.08], ["C to 1 Si; N to 1 Si", 0.16], ["C to 1 Si (×2); N to 1 Si", 0.17]], "structure_Å": "C1 0.00 0.00 1.82; H2 -0.41 0.91 2.28; H3 1.01 -0.21 2.21; C4 -0.88 -1.15 2.02; N5 -0.53 -2.40 1.66; H6 -1.21 -3.11 1.94; N7 -2.10 -0.96 2.56; H8 -2.85 -1.62 2.35; H9 -2.40 0.00 2.77; Si(s) 0.36 0.31 -0.13; Si(s) 0.22 -2.83 0.02"}, "run_times": ["a search for a fragment's poses with the learned potential PET-MAD (99 atoms): 738 s on 16 vCPUs (Intel Xeon).", "relaxations with a learned potential, and not DFT (99 atoms): 27 s on one shared H100.", "rev-vdW-DF2 relaxation of a slab, 6 runs (90 to 99 atoms): 40 to 245 s each on 16 vCPUs (AMD EPYC, Intel Xeon).", "rev-vdW-DF2 single point on a slab, with a search for lower electronic states, 3 runs (90 to 99 atoms): 27 to 1,580 s each on 16 vCPUs (AMD EPYC, Intel Xeon).", "r²SCAN+rVV10 single point on a slab, with a search for lower electronic states, 2 runs (90 to 99 atoms): 126 to 451 s each on 16 vCPUs (AMD EPYC, Intel Xeon).", "optB88-vdW single point on a slab, with a search for lower electronic states, 2 runs (90 to 99 atoms): 44 to 205 s each on 16 vCPUs (AMD EPYC, Intel Xeon).", "RPBE single point on a slab, with a search for lower electronic states, 2 runs (90 to 99 atoms): 29 to 125 s each on 16 vCPUs (AMD EPYC, Intel Xeon).", "rev-vdW-DF2 force constants of an adsorbate by finite differences in the DFT code, 2 runs (99 atoms): 557 to 581 s each on 16 vCPUs (AMD EPYC, Intel Xeon)."]}